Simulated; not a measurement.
{"formula": "Cs2AcIO6", "space_group": "R-3m", "property": "electric field gradients and quadrupole couplings", "method": {"name": "r²SCAN", "program": "dft", "known_error": "In our tests on 74 crystals, 83 quadrupole couplings of various elements lay typically 10% from the measured ones, and within 25% four times in five, though small ones can be far off."}, "notes": ["The gradients are for atoms at rest. Vzz is the tensor's principal value of largest size. A coupling is the size of eQVzz/h, for the isotope's tabulated quadrupole moment Q (Stone, IAEA, INDC(NDS)-0833, 2021). A site's number counts its element's sites in the structure's order.", "Spin–orbit coupling is left out, which can move the gradients at and beside I. In our tests it moved some heavy elements' by next to nothing, and Bi's in Bi₂Se₃ by over half.", "We haven't compared a gradient at Ac with measurement, so the known error doesn't cover it.", "The remaining notes are on the crystal's structure and ground state.", "The gap in r²SCAN is typically 20 to 30% too narrow, by our tests."], "caution": "The crystal's structure or ground state is in some doubt; see the notes after the results.", "structure": {"cell": {"a": 6.579, "c": 31.125}, "sites": [["Cs", "6c", 0, 0, 0.1323], ["Cs", "6c", 0, 0, 0.2641], ["Ac", "6c", 0, 0, 0.3962], ["I", "3a", 0, 0, 0], ["I", "3b", 0, 0, 0.5], ["O", "18h", 0.1328, 0.8672, 0.4632], ["O", "18h", 0.136, 0.864, 0.0348]], "relaxed_in": "r²SCAN", "starting_structure": "a calculated one from the Alexandria database"}, "values": {"sites": {"Cs1": {"Vzz_1e21_V_per_m2": 1.79, "asymmetry": 0.0, "isotope": "133Cs", "quadrupole_coupling_size_MHz": 0.148, "highest_NQR_line_MHz": 0.032}, "Cs2": {"Vzz_1e21_V_per_m2": -0.035, "asymmetry": 0.0, "isotope": "133Cs", "quadrupole_coupling_size_MHz": 0.0029, "highest_NQR_line_MHz": 0.0006}, "Ac": {"Vzz_1e21_V_per_m2": -0.029, "asymmetry": 0.0}, "I1": {"Vzz_1e21_V_per_m2": -0.126, "asymmetry": 0.0, "Vzz_axis": "along c", "isotope": "127I", "quadrupole_coupling_size_MHz": 2.1, "highest_NQR_line_MHz": 0.631}, "I2": {"Vzz_1e21_V_per_m2": -2.3, "asymmetry": 0.0, "Vzz_axis": "along c", "isotope": "127I", "quadrupole_coupling_size_MHz": 38.2, "highest_NQR_line_MHz": 11.5}, "O1": {"Vzz_1e21_V_per_m2": 14.1, "asymmetry": 0.12, "isotope": "17O", "quadrupole_coupling_size_MHz": 8.72, "highest_NQR_line_MHz": 2.61}, "O2": {"Vzz_1e21_V_per_m2": 14.1, "asymmetry": 0.04, "isotope": "17O", "quadrupole_coupling_size_MHz": 8.72, "highest_NQR_line_MHz": 2.61}}}, "ground_state": {"method": "r²SCAN", "program": "dft", "energy_above_hull_meV_per_atom": 28, "magnetic_order": "none"}, "notes_on_the_results": {"notes": ["By Löwdin's projections, I1's p orbital along the axis of Vzz holds 0.83 electrons, and the two across it 0.82 each on average; I2's p orbital along the axis of Vzz holds 0.83 electrons, and the two across it 0.83 each on average. These counts move charge from anions to cations, so they compare only between sites with like neighbours, and to about 0.03 electron. In our tests an imbalance of under 0.2 electron followed the gradient poorly.", "The remaining notes are on the crystal's structure and ground state.", "The crystal lies 28 meV per atom above another structure of this formula, one from our own calculations in space group Fm-3m."]}, "run_times": {"this_property": ["r²SCAN single point with electric field gradients (20 atoms, 108 k-points): 69 s on 4 vCPUs (Intel Xeon).", "r²SCAN single point (20 atoms, 108 k-points): 1.7 min on 4 vCPUs (Intel Xeon).", "Together these used 11 vCPU-minutes."]}}